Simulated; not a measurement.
{"formula": "YVF5", "space_group": "C2/c", "property": "electronic permittivity and Born charges", "method": {"name": "HSE06 perturbation theory, with the ions held, on the structure from r²SCAN+U (U = 1 eV on V), in its magnetic order", "program": "dft", "known_error": "In our tests of HSE06 on 15 magnetic insulators, beside four in which it gave no value or didn't finish, the electronic permittivity was typically 6% from the measured one, and no crystal's mean error was much over 10%, except in two compounds of Eu, whose values were 20 and 51% too high."}, "notes": ["The indices and the reflectance, at normal incidence, hold well below the gap and above the vibrations, and the polarisability is by Clausius and Mossotti's relation. A single permittivity is a mean over directions, and the single index and the reflectance follow from the mean electronic permittivity. The principal indices are listed lowest first, and the birefringence is their spread.", "Tensors have x along a and y in the plane of a and b, and a Born tensor is that of the atom at its site's listed position, with a row for each direction of the field. An element's sites are numbered in the structure's order.", "The structure's stability wasn't tested in HSE06.", "The remaining notes are on the crystal's structure and ground state.", "In our tests on five chlorides and bromides, the gap in r²SCAN with a U was up to 1.5 eV too narrow. We have tested no fluoride, whose gap may be several eV too narrow.", "r²SCAN+U can choose the wrong magnetic order, or give one to a crystal that really has none."], "caution": "The crystal's structure or ground state is in some doubt; see the notes after the results.", "values": {"electronic_permittivity": 2.18, "refractive_index": 1.48, "principal_refractive_indices": [1.462, 1.467, 1.497], "birefringence": 0.035, "reflectance_below_the_gap": 0.037, "electronic_polarisability_Å3_per_formula_unit": 7.11, "electronic_permittivity_tensor": [[2.23, 0, 0.03], [0, 2.14, 0], [0.03, 0, 2.17]], "born_charges_e": [{"site": "Y", "mean": 3.64, "tensor": [[3.82, 0, 0.08], [0, 3.46, 0], [0.1, 0, 3.64]]}, {"site": "V", "mean": 2.14, "tensor": [[2.19, -0.23, 0.14], [-0.23, 2.22, 0.32], [0.13, 0.26, 2.01]]}, {"site": "F1", "mean": -1.1, "tensor": [[-0.68, 0, 0.36], [0, -1.29, 0], [0.37, 0, -1.33]]}, {"site": "F2", "mean": -1.17, "tensor": [[-0.73, -0.12, 0.29], [-0.07, -1.53, 0.18], [0.29, 0.22, -1.24]]}, {"site": "F3", "mean": -1.18, "tensor": [[-1.94, -0.13, -0.58], [-0.09, -0.67, -0.01], [-0.59, -0.04, -0.92]]}]}, "structure": {"cell": {"a": 9.117, "b": 6.698, "c": 7.598, "beta": 114.3}, "sites": [["Y", "4e", 0, 0.45, 0.25], ["V", "4a", 0, 0, 0], ["F", "4e", 0, 0.1168, 0.25], ["F", "8f", 0.0082, 0.314, 0.9648], ["F", "8f", 0.245, 0.0271, 0.627]], "relaxed_in": "r²SCAN+U (U = 1 eV on V)", "starting_structure": "a calculated one from the Alexandria database"}, "ground_state": {"method": "r²SCAN+U", "program": "dft", "energy_above_hull_meV_per_atom": 69, "magnetic_order": "antiferromagnetic", "kind_of_order_is_decided_in_this_method": false}, "notes_on_the_results": {"notes": ["The remaining notes are on the crystal's structure and ground state.", "The magnetic order is undecided, since the lowest states are too close to rank with confidence.", "The gap depends on the order: in r²SCAN+U and on the same k-points, another state, with a net moment of 3.0 μB per formula unit, has a gap that is 0.31 eV narrower."]}, "run_times": {"this_property": ["HSE06 single point (14 atoms, 30 k-points, spin-polarised): 47 s on 16 vCPUs (Intel Xeon).", "HSE06 DFPT permittivity and Born charges with their ground state (14 atoms, 30 k-points, further k-points of its own for the field's response, spin-polarised): 8.7 min on 32 vCPUs (Intel Xeon).", "Together these used 4.8 vCPU-hours."]}}